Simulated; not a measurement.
{"material": "amorphous W₈₀La₂₀", "nominal_atomic_percent": {"La": 20.0, "W": 80.0}, "how_its_cells_were_made": "The learned potential PET-MAD-S 1.6 cooled 6 melts of about 100 atoms (starting temperature 2800 to 2900 K) at 22 to 66 K/ps, with its pressure corrected to DFT's, to 45% of their starting temperature, and then to 300 K in a few ps. VASP, in r²SCAN at one k-point, without spin, then relaxed each glass's atoms and volume at 0 K. So fast a quench leaves more disorder than a real glass has, and the composition may really crystallise or unmix.", "caution": "Some of these results are doubtful; see the notes after them.", "cell": "Number 5 of 6. One cell's values scatter about the glass's.", "atoms_in_the_cell": {"La": 20, "W": 80}, "structure": {"method": "A learned potential's quench, relaxed in r²SCAN by VASP.", "cubic_cell_side_angstrom": 12.827, "positions_angstrom": {"La": [[12.34, 5.82, 8.0], [0.8, 5.97, 0.52], [2.51, 6.45, 8.02], [4.72, 7.46, 1.39], [8.38, 6.97, 2.39], [11.61, 4.18, 11.39], [2.57, 6.6, 4.28], [1.44, 9.36, 0.75], [9.71, 9.91, 1.19], [11.89, 5.81, 4.1], [9.13, 3.39, 1.14], [6.75, 5.0, 12.19], [7.02, 8.19, 11.76], [0.06, 9.38, 4.11], [3.58, 7.04, 11.24], [9.36, 6.62, 9.53], [10.03, 9.25, 7.37], [2.61, 10.91, 10.36], [11.92, 10.85, 11.32], [1.24, 9.6, 7.78]], "W": [[10.72, 1.13, 7.61], [7.95, 7.29, 5.57], [7.21, 8.42, 8.36], [6.45, 0.34, 6.29], [12.58, 12.36, 8.71], [1.73, 3.52, 5.7], [7.49, 12.78, 10.69], [10.27, 3.4, 3.89], [7.99, 12.74, 1.87], [6.99, 11.29, 12.71], [8.72, 9.44, 4.49], [2.33, 11.74, 2.45], [6.03, 3.69, 2.34], [6.58, 10.0, 6.18], [10.81, 1.21, 10.33], [3.27, 1.6, 10.55], [0.9, 1.15, 1.88], [6.55, 1.57, 0.4], [12.15, 3.43, 1.63], [8.6, 2.5, 11.03], [10.23, 3.51, 8.69], [4.36, 11.34, 7.34], [5.87, 8.53, 4.14], [5.61, 10.59, 10.34], [1.61, 2.87, 12.69], [5.84, 2.77, 7.84], [4.19, 3.36, 12.27], [6.2, 2.98, 5.19], [2.77, 2.81, 8.08], [0.07, 2.68, 8.6], [0.68, 1.05, 6.34], [3.76, 4.8, 1.57], [9.41, 0.18, 12.51], [5.65, 5.67, 4.13], [8.07, 1.26, 8.58], [3.98, 1.36, 6.23], [3.71, 9.71, 3.09], [2.1, 12.71, 12.78], [8.47, 10.24, 10.5], [6.89, 5.18, 6.74], [6.48, 9.94, 2.05], [4.64, 11.69, 4.59], [7.69, 4.14, 9.04], [5.13, 0.32, 9.02], [8.04, 4.59, 4.21], [4.84, 0.07, 11.92], [9.83, 11.87, 9.08], [8.59, 2.62, 6.4], [0.72, 1.17, 10.65], [9.54, 5.15, 6.42], [1.7, 3.72, 2.71], [11.58, 3.36, 6.24], [4.79, 8.9, 8.44], [7.22, 11.53, 4.03], [11.77, 11.64, 6.36], [8.29, 1.41, 4.04], [5.18, 7.26, 6.34], [2.52, 1.11, 4.02], [4.36, 10.36, 0.05], [4.22, 4.55, 6.47], [3.9, 3.44, 4.02], [7.16, 11.29, 8.31], [1.87, 3.99, 10.38], [0.0, 12.38, 3.92], [4.4, 4.38, 9.75], [5.64, 1.15, 3.45], [6.05, 2.27, 10.54], [10.03, 11.56, 3.82], [2.14, 11.74, 5.57], [8.85, 12.22, 6.33], [2.3, 0.22, 8.24], [10.68, 0.78, 2.22], [4.97, 12.17, 1.79], [3.64, 9.3, 5.78], [10.73, 0.96, 5.08], [3.7, 1.77, 1.55], [12.01, 1.24, 12.75], [12.3, 11.74, 1.47], [5.86, 6.31, 8.94], [12.71, 2.37, 4.02]]}}, "density": {"method": "The volume that VASP's r²SCAN gave after the learned potential's quench.", "known_error": "Against 31 measured amorphous metals it was 3% high on average, and its root-mean-square error in a change was 9%.", "g_per_cm3": 13.8}, "resistivity": {"method": "Calculated by the Kubo–Greenwood formula, in r²SCAN without spin, by our plane-wave PAW DFT code, at 500 eV on a shifted 3×3×3 mesh. The formula's delta function is broadened to a half-width of 0.1 eV at 1/e of its height. The conductivity is averaged over the axes. The structure is VASP's relaxed one, with no thermal motion, so the temperature enters only by the Fermi function. Spin–orbit coupling, localisation beyond the cell, and a real sample's impurities, voids and surfaces are left out.", "known_error": "It narrowly missed our bar on 93 measured amorphous metals with under 40% of Mn, Fe and Co. It was about 10% low on average, and the root-mean-square error of the logarithm was 26% (32% among films), against 53% for one constant. By a split made afterwards, the 71 that are based on transition metals give 21% against 28%, with 83% of clearly different pairs in the right order, where our bar is 85%. All ten that measure over 300 µΩ cm came out at 0.4 to 0.7 of that. Only one of the 93 held nitrogen, and none was a boride or phosphide of an early transition metal.", "at_300_k_microohm_cm": 146.0, "at_other_broadenings_microohm_cm": {"0.05 eV": 149.0, "0.2 eV": 144.0, "0.4 eV": 141.0}, "notes_on_the_results": {"cautions": ["Among the checked alloys that were calculated at 100 to 200 µΩ cm, one constant did as well as this method (22%), so a small difference from another such alloy may not be real."]}}, "density_of_states": {"method": "Our sums over the same levels, in r²SCAN without spin, by our plane-wave PAW DFT code, each broadened by exp(−x²/s²) with s = 0.15 eV, and counting both spins.", "known_error": "It wasn't checked against measurements. A measured Sommerfeld coefficient is larger than the bare one, by the electrons' coupling to vibrations and spins.", "at_the_fermi_level_per_ev_and_atom": 0.85}, "notes_on_the_results": {"caution": ["Some or all of this alloy's cells have partly unmixed, into domains about as wide as a cell. So the values can depend on the cell's size, and needn't be a uniform glass's."]}, "run_times": ["r²SCAN ground state and Kubo–Greenwood sums in our DFT code (100 atoms): 522 s on 16 vCPUs (AMD EPYC)."]}